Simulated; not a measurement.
{"material": "amorphous SiO₂/largely crystalline HfO₂ with an oxide layer of 50% Tm and 50% Zr", "family": "dipole layers between amorphous silica and largely crystalline hafnia", "design": {"dopant": "Tm", "codopant": "Zr", "share": 50}, "added_cations_1e14_per_cm2": {"Tm": 3.63, "Zr": 3.63}, "method": "Learned potentials made this structure. NEP89 quenched the two films, and PET-MAD relaxed them, and then, with every mass set to 25 u, melted the middle of the stack at 5000 K, held it at 3200 K for 4.5 ps, cooled it to 1400 K in 9 ps and then to 100 K, and relaxed it. r²SCAN in our DFT code at 500 eV (PAW, Γ point, dipole correction) then relaxed it for up to 12 steps, towards 0.12 eV/Å. Atoms tagged 0 stayed where the potentials put them, and those tagged 2 moved as one body. The undoped stacks' and crystalline oxides' values were calculated beforehand in our DFT code, with the same PAW files. A threshold shift is the vacuum step of a blank, which is the same stack with a layer of HfO₂, less this stack's. The learned potential is poor for open 4f shells, so it melted Lu in place of Tm, and only the DFT relaxation tells the two apart. There Tm is trivalent, with its 4f electrons held in the core, so their levels are left out of the gap.", "check_against_measurements": "This method missed its check: for six elements, differences between mean shifts were 0.32 V off, where 0.25 was allowed and predicting no change gives 0.44. That supports a large change's direction, and not its size. The other quantities are unchecked. No measured shift was compared for Tm. No measured shift was compared for Zr.", "limits": "There is no silicon channel, gate metal or fixed charge, and the layer was put at the interface by hand. The potentials have no explicit long-range electrostatics. PET-MAD's energies favour large dipoles more than r²SCAN's do, so it probably exaggerates differences between layers. The slab's free faces can set its gap. The melt's height is fixed by an assumed volume for each oxide, which the added thickness mostly repeats.", "note": "This is one small glass. Its step scatters from glass to glass by 0.6 to 1.2 V, depending on the layer, so only the mean of many is a prediction. A state's shares are as our DFT code divides it among the atoms, and another division would give other shares.", "caution": "Some of these results are doubtful; see the notes after them.", "zero_of_the_shifts": "The blank only adds HfO₂ to HfO₂, which should shift nothing, yet its vacuum step lies 0.26 ± 0.05 V from that of the stack with no layer, for an unknown cause. So the zero of these shifts is unsure by about that much, and those from the blank were mostly more negative than the measured ones. This layer's mean shift is negative from the blank and positive from the stack with no layer, so the calculation doesn't show which way it moves a threshold.", "threshold_shift_of_all_cells_V": {"mean": -0.135, "standard_error": 0.071, "cells": 128, "mean_from_the_stack_with_no_layer": 0.13}, "r2SCAN": {"vacuum_step_hafnia_less_silica_eV": -0.857, "slab_gap_eV": 3.809, "highest_filled_state_shares": {"O": 0.94, "Si": 0.0, "Hf": 0.02, "Tm": 0.02, "Zr": 0.02}, "lowest_empty_state_shares": {"O": 0.4, "Si": 0.0, "Hf": 0.6, "Tm": 0.0, "Zr": 0.0}, "threshold_shift_V": -1.067, "largest_force_left_eV_per_angstrom": 0.061, "dopants": {"Tm": {"effective_coordination_number": 5.16, "oxygen_bond_angstrom": 2.21, "share_of_its_oxygens_on_Si": 0.37, "share_of_its_oxygens_on_Hf": 0.47}, "Zr": {"effective_coordination_number": 5.34, "oxygen_bond_angstrom": 2.097, "share_of_its_oxygens_on_Si": 0.13, "share_of_its_oxygens_on_Hf": 0.7}}, "Si_O_Si_bridges": 45, "oxygens_on_one_Si": 6, "O_O_bonds": 0}, "structure_from_the_learned_potentials": {"cell_angstrom": [10.5, 10.5, 29.0], "elements": "O O O O O Si O Si O O O O Si O Si O Si O Si O O O O Si O Si Si Si O Si O O O Si O Si Si O Si Si O O Si O O Si O Si O O O O O O O Si Si O O O O Si O O O O O O Si O O Si O O O O Hf O Hf Hf Hf Hf O O O O O O O Hf O O O O O O Hf O Hf Hf O O O O O O Hf O O O O Hf O Hf O O O Hf O Hf O O O O Hf O O O O O Hf Hf Hf O O Hf Hf O O Hf O Hf Hf Hf Tm Zr O O O O O O O O O O O O Zr Zr O Tm O Tm Zr Tm", "tags": "1110100010101001100111111110100100011111110100100011001110100000010000101121112222212122212111212212111121221121212122222211221222121111121121121111111111111111111111", "positions_angstrom": [[3.608, 1.886, 10.324], [2.416, 7.648, 9.799], [5.684, 5.762, 10.892], [7.817, 4.798, 7.979], [8.523, 0.169, 15.482], [1.522, 1.25, 6.228], [5.402, 3.393, 7.722], [4.64, 0.647, 6.359], [5.658, 9.821, 13.409], [2.52, 8.545, 5.408], [3.802, 4.603, 9.721], [1.077, 5.396, 6.709], [4.484, 0.727, 9.53], [9.558, 6.74, 7.94], [8.636, 4.002, 6.823], [9.676, 0.825, 9.37], [3.009, 7.67, 11.284], [3.071, 0.876, 6.114], [10.462, 2.067, 8.582], [4.376, 8.476, 11.446], [1.949, 8.26, 12.333], [7.728, 6.858, 9.814], [3.544, 1.524, 13.111], [8.602, 4.19, 11.296], [0.337, 1.196, 11.686], [0.432, 8.784, 12.76], [5.29, 8.391, 12.829], [1.106, 8.886, 6.126], [7.957, 5.475, 12.111], [4.436, 5.568, 5.727], [0.708, 10.421, 5.665], [0.583, 2.959, 9.78], [4.964, 9.688, 5.726], [10.241, 6.297, 6.521], [1.336, 2.779, 5.623], [6.968, 1.546, 11.516], [4.294, 5.056, 11.17], [8.229, 0.52, 11.506], [3.441, 2.497, 11.838], [9.705, 0.282, 10.932], [3.205, 6.108, 11.801], [9.309, 4.875, 10.004], [2.011, 4.146, 6.255], [10.155, 9.269, 11.386], [1.316, 8.785, 7.752], [4.153, 4.334, 8.207], [1.977, 3.206, 11.978], [5.995, 3.208, 6.198], [0.04, 7.7, 5.743], [4.352, 5.691, 7.348], [9.857, 3.59, 12.097], [0.669, 9.856, 13.885], [7.597, 3.036, 6.092], [9.241, 5.176, 5.854], [3.293, 10.067, 9.458], [0.564, 2.775, 11.383], [7.026, 6.547, 11.245], [9.753, 3.099, 7.564], [6.658, 7.783, 12.151], [5.626, 4.54, 5.333], [3.855, 8.33, 7.647], [4.02, 8.399, 6.017], [4.667, 7.1, 5.281], [5.421, 1.825, 5.594], [1.115, 1.322, 7.773], [5.847, 0.851, 10.488], [2.792, 3.655, 7.608], [5.012, 0.698, 7.944], [2.661, 8.774, 8.669], [3.067, 4.83, 5.213], [4.466, 3.747, 12.075], [8.626, 5.834, 8.909], [3.994, 0.213, 18.0], [5.792, 5.164, 20.052], [2.304, 2.015, 23.786], [0.002, 2.336, 14.442], [4.095, 9.469, 19.664], [5.838, 8.176, 19.83], [7.554, 8.413, 23.359], [2.302, 5.827, 22.263], [0.554, 8.414, 23.361], [0.554, 3.163, 23.361], [7.554, 6.94, 21.971], [9.24, 0.335, 20.165], [0.553, 9.665, 21.776], [0.514, 0.579, 18.258], [0.554, 1.692, 21.971], [5.805, 7.268, 23.785], [0.554, 4.414, 21.778], [5.842, 6.834, 18.235], [9.302, 9.707, 23.732], [9.318, 7.296, 16.298], [2.284, 5.6, 20.081], [7.67, 8.173, 18.063], [9.303, 2.015, 23.784], [7.14, 2.617, 18.712], [4.054, 8.413, 23.362], [7.553, 1.69, 21.97], [5.822, 1.323, 17.74], [5.803, 5.826, 22.263], [4.052, 5.609, 18.109], [9.503, 3.111, 19.64], [2.447, 7.442, 16.142], [7.675, 7.916, 14.406], [2.303, 7.266, 23.787], [5.869, 10.159, 16.162], [5.803, 0.577, 22.26], [9.304, 7.266, 23.786], [5.794, 0.27, 20.06], [2.326, 8.347, 19.819], [4.052, 4.413, 21.78], [0.572, 9.51, 19.652], [7.553, 9.664, 21.775], [9.013, 6.532, 14.553], [4.052, 9.663, 21.778], [4.363, 2.667, 18.453], [2.301, 9.708, 23.735], [2.303, 0.578, 22.261], [0.554, 6.941, 21.972], [9.304, 0.578, 22.26], [5.804, 2.017, 23.785], [5.803, 4.458, 23.737], [6.616, 1.825, 13.079], [1.842, 2.288, 16.439], [7.554, 3.162, 23.361], [4.054, 1.691, 21.972], [2.063, 3.12, 19.404], [4.053, 6.939, 21.975], [7.551, 4.414, 21.778], [2.301, 4.458, 23.738], [7.672, 4.282, 19.633], [9.304, 5.827, 22.262], [7.529, 9.436, 19.707], [0.555, 8.112, 18.132], [7.608, 0.205, 18.072], [2.439, 1.535, 18.218], [3.929, 4.289, 19.566], [9.303, 4.456, 23.734], [2.372, 0.365, 20.092], [9.131, 1.54, 18.413], [5.804, 9.708, 23.734], [0.553, 4.411, 19.678], [9.35, 6.959, 18.335], [4.054, 3.162, 23.362], [2.244, 6.757, 14.195], [5.181, 0.909, 14.485], [3.469, 0.116, 15.237], [0.009, 7.332, 13.425], [9.345, 5.63, 20.106], [0.514, 5.429, 17.934], [4.345, 7.612, 13.919], [4.069, 8.129, 18.075], [9.324, 8.336, 19.9], [7.529, 3.018, 10.933], [6.139, 2.143, 15.892], [5.932, 7.446, 16.394], [1.549, 4.962, 14.778], [9.329, 2.706, 16.842], [7.63, 9.013, 16.061], [0.375, 3.757, 15.755], [7.605, 5.62, 18.175], [4.242, 8.688, 15.974], [9.048, 4.589, 14.961], [8.341, 2.163, 14.965], [2.302, 7.009, 18.172], [1.718, 1.051, 14.449]]}, "structure_after_r2SCAN": {"cell_angstrom": [10.5, 10.5, 29.0], "elements": "O O O O O Si O Si O O O O Si O Si O Si O Si O O O O Si O Si Si Si O Si O O O Si O Si Si O Si Si O O Si O O Si O Si O O O O O O O Si Si O O O O Si O O O O O O Si O O Si O O O O Hf O Hf Hf Hf Hf O O O O O O O Hf O O O O O O Hf O Hf Hf O O O O O O Hf O O O O Hf O Hf O O O Hf O Hf O O O O Hf O O O O O Hf Hf Hf O O Hf Hf O O Hf O Hf Hf Hf Tm Zr O O O O O O O O O O O O Zr Zr O Tm O Tm Zr Tm", "tags": "1110100010101001100111111110100100011111110100100011001110100000010000101121112222212122212111212212111121221121212122222211221222121111121121121111111111111111111111", "positions_angstrom": [[3.632, 1.873, 10.32], [2.412, 7.609, 9.753], [5.703, 5.684, 10.943], [7.817, 4.798, 7.979], [8.378, -0.159, 15.097], [1.522, 1.25, 6.228], [5.402, 3.393, 7.722], [4.64, 0.647, 6.359], [5.692, 9.651, 13.407], [2.52, 8.545, 5.408], [3.823, 4.57, 9.724], [1.077, 5.396, 6.709], [4.486, 0.705, 9.523], [9.558, 6.74, 7.94], [8.636, 4.002, 6.823], [9.648, 0.832, 9.33], [3.006, 7.621, 11.237], [3.071, 0.876, 6.114], [10.462, 2.067, 8.582], [4.387, 8.409, 11.353], [1.964, 8.257, 12.267], [7.718, 6.822, 9.813], [3.584, 1.42, 13.076], [8.613, 4.123, 11.246], [0.358, 1.121, 11.625], [0.39, 8.688, 12.636], [5.28, 8.275, 12.744], [1.106, 8.886, 6.126], [7.996, 5.399, 12.088], [4.436, 5.568, 5.727], [0.708, 10.421, 5.665], [0.613, 2.934, 9.78], [4.964, 9.688, 5.726], [10.241, 6.297, 6.521], [1.336, 2.779, 5.623], [6.973, 1.479, 11.474], [4.3, 5.01, 11.18], [8.243, 0.468, 11.474], [3.458, 2.436, 11.848], [9.707, 0.232, 10.87], [3.164, 6.049, 11.756], [9.319, 4.838, 9.97], [2.011, 4.146, 6.255], [10.162, 9.209, 11.247], [1.316, 8.785, 7.752], [4.153, 4.334, 8.207], [1.983, 3.125, 12.009], [5.995, 3.208, 6.198], [0.04, 7.7, 5.743], [4.352, 5.691, 7.348], [9.857, 3.521, 12.061], [0.599, 9.732, 13.796], [7.597, 3.036, 6.092], [9.241, 5.176, 5.854], [3.276, 10.068, 9.453], [0.577, 2.706, 11.379], [7.054, 6.483, 11.255], [9.753, 3.099, 7.564], [6.673, 7.764, 12.068], [5.626, 4.54, 5.333], [3.855, 8.33, 7.647], [4.02, 8.399, 6.017], [4.667, 7.1, 5.281], [5.421, 1.825, 5.594], [1.115, 1.322, 7.773], [5.858, 0.79, 10.453], [2.792, 3.655, 7.608], [5.012, 0.698, 7.944], [2.661, 8.774, 8.669], [3.067, 4.83, 5.213], [4.443, 3.711, 12.105], [8.626, 5.834, 8.909], [4.016, -0.077, 17.855], [5.868, 4.912, 19.875], [2.386, 1.749, 23.615], [0.036, 2.184, 14.322], [4.151, 9.189, 19.508], [5.909, 7.907, 19.662], [7.636, 8.146, 23.188], [2.385, 5.56, 22.092], [0.636, 8.148, 23.19], [0.636, 2.896, 23.19], [7.636, 6.673, 21.8], [9.337, 0.054, 20.013], [0.635, 9.398, 21.606], [0.601, 0.309, 18.094], [0.637, 1.425, 21.8], [5.887, 7.001, 23.614], [0.636, 4.148, 21.607], [5.918, 6.564, 18.041], [9.384, 9.44, 23.561], [9.389, 7.054, 16.136], [2.354, 5.352, 19.892], [7.702, 7.885, 17.877], [9.385, 1.749, 23.614], [7.231, 2.324, 18.62], [4.137, 8.146, 23.191], [7.635, 1.424, 21.8], [5.908, 0.996, 17.676], [5.885, 5.56, 22.092], [4.12, 5.306, 17.921], [9.588, 2.863, 19.488], [2.503, 7.133, 16.003], [7.782, 7.438, 14.235], [2.386, 7.0, 23.616], [5.897, 9.906, 16.118], [5.885, 0.311, 22.089], [9.386, 6.999, 23.615], [5.87, 0.012, 19.844], [2.392, 8.079, 19.68], [4.134, 4.146, 21.609], [0.649, 9.235, 19.482], [7.635, 9.397, 21.604], [9.204, 6.114, 14.433], [4.134, 9.396, 21.607], [4.435, 2.372, 18.337], [2.383, 9.441, 23.564], [2.385, 0.311, 22.09], [0.636, 6.674, 21.801], [9.386, 0.312, 22.089], [5.886, 1.75, 23.615], [5.885, 4.192, 23.566], [6.591, 1.72, 13.027], [1.863, 2.169, 16.323], [7.636, 2.896, 23.19], [4.136, 1.424, 21.801], [2.138, 2.866, 19.256], [4.135, 6.673, 21.804], [7.634, 4.147, 21.607], [2.383, 4.191, 23.567], [7.748, 4.024, 19.469], [9.386, 5.56, 22.091], [7.605, 9.144, 19.523], [0.638, 7.813, 17.987], [7.739, -0.075, 17.91], [2.507, 1.29, 18.071], [4.008, 4.02, 19.396], [9.385, 4.19, 23.563], [2.441, 0.108, 19.933], [9.204, 1.267, 18.317], [5.886, 9.442, 23.563], [0.626, 4.154, 19.518], [9.399, 6.696, 18.142], [4.136, 2.896, 23.191], [2.111, 6.628, 14.037], [5.212, 0.727, 14.475], [3.478, -0.063, 15.162], [-0.014, 7.211, 13.18], [9.424, 5.382, 19.931], [0.537, 5.082, 17.726], [4.318, 7.471, 13.782], [4.127, 7.833, 17.938], [9.386, 8.07, 19.709], [7.532, 2.955, 10.895], [6.196, 1.902, 15.842], [5.947, 7.186, 16.202], [0.812, 5.154, 14.656], [9.358, 2.345, 16.685], [7.665, 8.642, 15.782], [0.269, 3.536, 15.734], [7.677, 5.332, 17.989], [4.257, 8.475, 15.858], [8.851, 4.222, 14.935], [8.313, 1.923, 14.792], [2.383, 6.725, 18.041], [1.733, 0.886, 14.364]]}, "notes_on_the_results": {"known_limit": "Where our DFT code holds a lanthanide's 4f shell in the core, it uses pslibrary's PAW files with an added f projector. That projector was set by agreement with VASP, so a repeat in VASP isn't wholly independent. "}, "run_times": ["melt and quench of 2 cells with the learned potential PET-MAD, 64 runs (166 atoms): 2,627 to 6,850 s each on 4 vCPUs (AMD EPYC, Intel Xeon).", "r²SCAN relaxation in our DFT code, 128 runs (166 atoms): 137 to 1,995 s each on 16 vCPUs (AMD EPYC, Intel Xeon).", "HSE06 single point in our DFT code, 4 runs (166 atoms): 693 to 1,357 s each on 16 vCPUs (AMD EPYC, Intel Xeon)."]}